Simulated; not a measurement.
{"formula": "CaAu4Zn", "space_group": "Cmcm", "property": "orbital make-up of the electronic states", "method": {"name": "r²SCAN, with Löwdin's projections of the states", "program": "our DFT code", "known_error": "In our tests on 61 crystals, our DFT code and VASP agreed within 0.05 eV on a centre and 1 point on a share nine times in ten, but another choice of orbitals often changes a share by 10 to 60% of itself, and typically moves a centre by 0.1 eV, or by 0.3 for an early metal's d and 0.7 for a metal's p."}, "notes": ["Our DFT code projects the states on free atoms' orbitals, made orthogonal by Löwdin's method, and our own script averages over energy, so counts and shares are approximate.", "A shell's centre is the mean energy of the middle 80% of its filled states, over all its element's atoms, and its marks are the means around their 10% and 90% points. Its count includes its share of the bonds, so a formally empty shell has one too.", "In our tests against measurement (in arXiv:1505.05245 and arXiv:2007.11150), r²SCAN put the d states of Zn and Cd 1.6 to 3.2 eV too high.", "Energies are from the Fermi level, and states are counted down to −12 eV, or −17 for Zn 3d. A shell may have gaps between its marks, so its centre is a mean and needn't be a level. Weight in a distant band can pull a mark far out, and the centre too.", "Densities of states are of both spins, and are converged to about 5%, except beside narrow peaks and in dips. Those at the Fermi level are averaged over about 0.1 eV, so beside a steep edge they take in its tail.", "The empty d shell of Ca is projected on for the shares, and not for the counts.", "The d shell of Ca is wide enough to take in part of the neighbours' states, so its weight at the Fermi level can be too high.", "These states are calculated without spin–orbit coupling, which would split Au 5d."], "caution": "Some of these results are doubtful; see the notes after them.", "structure": {"cell": {"a": 4.179, "b": 16.586, "c": 6.694}, "sites": [["Ca", "4c", 0, 0.3888, 0.25], ["Au", "4a", 0, 0, 0], ["Au", "4c", 0, 0.57, 0.25], ["Au", "8f", 0, 0.1705, 0.0419], ["Zn", "4c", 0, 0.7321, 0.25]], "relaxed_in": "r²SCAN", "starting_structure": "a calculated one from the Alexandria database"}, "values": {"filled_shells": {"Au 5d": {"electrons_per_atom": 9.8, "centre_eV": -4.51, "lower_mark_eV": -6.1, "upper_mark_eV": -3.0}, "Zn 3d": {"electrons_per_atom": 10.0, "centre_eV": -7.62, "lower_mark_eV": -7.8, "upper_mark_eV": -6.5}}, "states_at_the_fermi_level_per_eV_per_atom": 0.35, "mean_states_per_eV_per_atom_in_ranges_from_the_fermi_level": {"−1.5 to 0 eV": 0.3, "−0.3 to 0 eV": 0.34, "0 to 0.3 eV": 0.33, "0 to 1.5 eV": 0.34}, "shares_at_the_fermi_level_percent": {"Ca 3d": 17, "Au 5d": 16, "the rest": 68}, "states_at_the_fermi_level_per_eV_per_atom_of_its_element": {"Ca 3d": 0.35, "Au 5d": 0.081, "Zn 3d": 0.007}}, "ground_state": {"method": "r²SCAN", "program": "our DFT code", "energy_above_hull_meV_per_atom": 73, "magnetic_order": "none"}, "notes_on_the_results": {"notes": ["Within 1.5 eV of the Fermi level the density of states, per eV and atom and averaged over about 0.1 eV, is highest (0.46) at +1.30 eV. Within 1.5 eV of the Fermi level it is lowest (0.22) at −1.25 eV.", "The rest of the states lies in shells that aren't named, such as most elements' outer s, or in no orbital, as between the atoms. At the Fermi level it is so large that the named shells are a poor description. Most metals' empty p shells aren't projected on, so their neighbours' counts and shares take in part of that weight."]}, "run_times": {"this_property": ["Our DFT code, r²SCAN single point with density of states, 2 runs (12 atoms, 486 k-points, 2,560-point k-mesh for the density of states): 42 to 52 s each on 16 vCPUs (AMD EPYC).", "Of these, the runs added for the analysis of the shells (methods run: r²SCAN) used 14 vCPU-minutes.", "Of these, the runs added for the analysis of the Fermi level (methods run: r²SCAN) used 11 vCPU-minutes.", "A calculation may also rest on runs that weren't added for it."]}}